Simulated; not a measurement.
{"formula": "HfRh", "space_group": "Pm-3m", "property": "dilute substitutional solute", "of": {"solute": "Ba"}, "method": {"name": "r²SCAN supercell, relaxed in a fixed cell and corrected for its strain", "program": "dft", "known_error": "In pure non-magnetic metals, plain r²SCAN missed 22 measured heats of solution by 0.13 eV on average and up to 0.5, 32 changes of volume by 0.6 Å³ and up to 3.8, with transition metals' the worst, and 18 bindings with a vacancy by 0.07 eV and up to 0.2, and all three heats at saturation were 0.3 to 0.7 eV too high; no compound was checked."}, "notes": ["One atom of Ba took the place of one of Hf or Rh in a supercell of 54 atoms that repeats every 9.8 Å, and the atoms were relaxed in the fixed cell. Each of two unlike sites was calculated.", "The values leave out spin–orbit coupling.", "The remaining notes are on the crystal's structure and ground state.", "A real form can lie above another if it is made at high pressure or temperature. DFT can also misrank two forms, as r²SCAN puts rutile above anatase, and hcp Co above bcc."], "caution": "Some of these results are doubtful; see the notes after them.", "values": {"replaces": "Hf", "heat_of_solution_from_its_element_eV": 2.08, "chemical_potential_of_the_replaced_atom_for_that_heat_from_its_element_eV": -0.45, "heat_of_solution_at_saturation_eV": 2.08, "change_of_volume_Å3_per_solute_atom": 16.5}, "structure": {"cell": {"a": 3.254}, "sites": [["Hf", "1a", 0, 0, 0], ["Rh", "1b", 0.5, 0.5, 0.5]], "relaxed_in": "r²SCAN", "starting_structure": "a measured one from the Crystallography Open Database"}, "ground_state": {"method": "r²SCAN", "program": "dft", "energy_above_hull_meV_per_atom": 71, "magnetic_order": "none"}, "notes_on_the_results": {"notes": ["Its heat of solution on Hf is 2.08 eV, counted from bcc Ba (space group Im-3m). That is for the growth of the host that favours the solute most, with a chemical potential, counted from the element at 0 K, of −0.45 eV for Hf, in equilibrium with solid Hf₃Rh₄ from Alexandria. The heat would be 4.52 eV on Rh, in the growth that favours each. So those differences needn't be site preferences. The Ba prefers the site of Hf to that of Rh by 2.67 eV where the host is grown poorest in Hf, and the site of Hf to that of Rh by 2.22 eV where it is poorest in Rh. None of the compounds of Ba that were calculated would form first in that growth, so the heat at saturation is the same. The higher the heat at saturation, the less dissolves.", "With the Ba on Hf, relaxing moves the nearest atoms: 8 Rh by 0.28 Å outwards; 6 Hf by 0.02 Å outwards. The Ba stays on the site, and as nearest neighbours has 8 Rh at 3.10 Å and 6 Hf at 3.27 Å. By the cell's stress and the host's bulk modulus, each atom of Ba would swell the crystal by 16.5 Å³, or 96% of a mean atom's volume. For the fixed cell's strain, 0.11 eV has been taken off its energy there. For a large misfit, larger cells changed the heats by up to 0.2 eV in our three tests, and may change them by more. This state has no moments, and no run started with one on the solute.", "On Rh the Ba would change the volume by +15.1 Å³, and has 8 Hf at 2.70 to 3.28 Å and 6 Rh at 3.24 to 3.51 Å.", "No site between the atoms was calculated. Each cell was relaxed again after the Ba had been pushed 0.3 Å off its place, so that no symmetry could hold it. That lowered the cell's energy by 0.03 eV for the lone Ba on Rh, and the results above are for that form. A lower form may still have been missed. Zero-point motion and the entropy of vibrations are left out.", "The remaining notes are on the crystal's structure and ground state.", "The crystal lies 71 meV per atom above another structure of this formula, one built by analogy with a form of ZrRh, in space group Cmcm."]}, "run_times": {"this_property": ["Choice of a supercell: 3 s on 16 vCPUs (AMD EPYC).", "r²SCAN single point, 3 runs (2 atoms, 6,912 k-points): 4 to 8 s each on 4 vCPUs (AMD EPYC), summing to 16 s.", "r²SCAN single point, 6 runs (54 atoms): from 21 s (3×3×3 k-mesh, spin-polarised) to 15 min (256 k-points) on 16 vCPUs, summing to 27 min.", "r²SCAN relaxation in a fixed cell, 7 runs (54 atoms, 3×3×3 k-mesh): from 12 s (3 steps) to 5.3 min (7 steps) on 16 vCPUs, summing to 9.8 min.", "Together these used 9.9 vCPU-hours.", "Its runs, timed or not, include those on the perfect crystal, but not any shared ones behind its elements' energies and its competing phases."]}}